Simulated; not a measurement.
{"material": "amorphous Zn₇₁Sn₂₉ oxide", "family": "amorphous oxide semiconductors", "design": {"base": "Zn", "second": "Sn", "second_percent": 29, "third": null, "third_percent": 0, "fourth": null, "fourth_percent": 0}, "nominal_atomic_percent": {"O": 56.33, "Sn": 12.66, "Zn": 31.0}, "method": "One cell of this glass, which learned potentials quenched from the melt and DFT then relaxed. One cell's values scatter about the glass's. Springs kept the hot anions from pairing. So fast a quench leaves more disorder than a real glass has, and the composition may really crystallise or unmix. VASP then calculated the cells in r²SCAN+rVV10 at one k-point, without spin. A cell counts as relaxed if no force is over 0.15 eV/Å. A learned potential proposes how the ions follow a strain or a field, and directions in which it slides are pinned. That can leave one cell's modulus a fifth too high. The moduli are Voigt's averages, an upper bound. Neighbours are counted within 1.32 times the cation's usual distance to its three nearest anions, and their means are over the cations. The mean bond length averages each kind of bond's median. The formation energy is from the elements' crystals and molecules, whose runs had their own cutoff and k-meshes, with no correction. The electrons' responses are plain r²SCAN's. ε∞ is from our DFT code, by perturbation theory on a 3×3×3 mesh, with the cells as VASP had relaxed them. The ions' part of κ is VASP's, with Born charges from a finite field at one k-point. The spectrum is VASP's, of independent electrons on a 3×3×3 mesh, with the empty bands raised by HSE06's shift. Tauc's line is fitted where α is 30,000 to 200,000 per cm, and no gap is given where it ends well below the cells' lowest transitions. The index is at 633 nm, from our DFT code's ε∞, with that spectrum's dispersion.", "check_against_measurements": {"summary": "Against measurements on dense films and bulk glasses of oxides and oxynitrides, this method's mean error, and its root-mean-square error in a change, were: density 1% low and 5% (45 cases); Young's modulus 18% low and 21% (29 cases); index 1% high and 3% (34 cases); dielectric constant κ 3% low and 37% (76 cases); Tauc gap 13% low and 23% (31 cases, and 1 with no value). Over amorphous materials of all sorts, they were 1% high and 2% for 50 bond lengths, and 1% high and 13% for 53 coordination numbers. No formation energy or thermal conductivity was compared. Those cases had ε∞ from VASP's finite field at one k-point, so the index and κ with our DFT code's ε∞ haven't been compared with measurements.", "properties": {"density": {"bar": "met", "least_change_taken_as_resolved": "12%"}, "Young's modulus": {"bar": "missed, with an error in a change of 21% (23% among films), against a bar of 11% and 64% for predicting no change", "least_change_taken_as_resolved": "26%"}, "refractive index": {"bar": "missed, with an error in a change of 4.1% among films, against a bar of 3.5% and 19% for predicting no change", "least_change_taken_as_resolved": "7%"}, "dielectric constant κ": {"bar": "missed, with an error in a change of 37% (45% among films), against a bar of 15% and 90% for predicting no change", "least_change_taken_as_resolved": "57%"}, "mean bond length": {"bar": "missed, with an error in a change of 2.7% among films, against a bar of 2% and 22% for predicting no change", "least_change_taken_as_resolved": "4%"}, "mean coordination number": {"bar": "missed, with an error in a change of 13% (15% among films), against a bar of 10% and 69% for predicting no change", "least_change_taken_as_resolved": "17%"}}}, "atoms_in_the_cell": {"O": 58, "Sn": 13, "Zn": 32}, "density_g_per_cm3": 6.056, "youngs_modulus_gpa": 115.539, "mean_coordination": 4.733, "mean_bond_length_angstrom": 2.016, "formation_energy_ev_per_atom": -1.666, "static_dielectric_constant": 13.584, "refractive_index": 2.138, "bulk_modulus_gpa": 122.351, "shear_modulus_gpa": 43.028, "electronic_dielectric_constant": 4.296, "hse06_gap_between_levels_at_gamma_ev": 2.334, "failures": [], "structure_from_the_learned_potential": {"cubic_cell_side_angstrom": 10.793, "positions_angstrom": {"O": [[2.155, 6.765, 1.244], [6.103, 2.729, 7.487], [1.128, 7.446, 7.227], [6.038, 4.433, 5.413], [6.435, 8.041, 7.308], [9.061, 9.392, 10.075], [10.068, 9.973, 6.652], [6.44, 10.668, 2.094], [1.254, 10.068, 4.555], [10.397, 6.095, 3.005], [3.557, 2.808, 5.36], [7.364, 6.647, 9.823], [9.325, 7.405, 8.314], [3.485, 2.82, 8.152], [6.491, 9.117, 10.528], [4.772, 4.883, 2.849], [9.524, 0.509, 1.475], [1.197, 9.229, 9.813], [1.881, 4.127, 3.52], [4.833, 5.01, 10.441], [2.794, 7.187, 4.094], [3.72, 8.09, 9.337], [1.528, 1.305, 2.528], [8.422, 3.997, 4.415], [6.333, 6.834, 4.4], [0.893, 2.141, 6.476], [8.717, 7.156, 5.425], [8.029, 5.02, 7.245], [7.108, 1.604, 4.865], [2.024, 10.774, 7.787], [4.651, 0.261, 5.874], [4.564, 1.595, 2.841], [7.662, 10.311, 7.759], [7.686, 0.943, 10.294], [10.346, 1.53, 9.487], [2.491, 4.148, 0.883], [2.462, 5.241, 9.223], [7.476, 5.357, 1.695], [7.186, 9.806, 4.842], [5.136, 5.73, 7.461], [7.649, 2.592, 1.767], [10.308, 3.465, 1.265], [2.512, 1.644, 10.588], [2.775, 5.014, 6.449], [8.867, 1.929, 6.932], [4.585, 9.419, 3.7], [0.193, 4.888, 5.969], [3.544, 9.928, 0.837], [8.225, 8.373, 2.028], [8.16, 3.813, 10.046], [10.192, 6.352, 0.035], [5.297, 2.471, 10.592], [3.518, 8.584, 6.488], [4.934, 0.007, 8.538], [5.136, 7.324, 1.646], [9.624, 0.805, 4.224], [10.563, 4.477, 8.732], [0.494, 9.094, 1.903]], "Sn": [[6.755, 6.332, 6.315], [8.475, 0.154, 5.881], [4.532, 3.915, 6.802], [9.075, 2.263, 0.278], [7.966, 10.104, 0.877], [2.324, 8.808, 8.125], [7.549, 3.25, 6.176], [0.179, 10.748, 2.968], [7.588, 8.49, 8.877], [3.465, 3.389, 10.082], [1.642, 3.63, 5.428], [5.625, 0.289, 4.155], [8.893, 5.477, 9.134]], "Zn": [[6.892, 7.06, 0.917], [4.633, 9.694, 10.027], [2.105, 8.629, 0.795], [1.262, 5.53, 10.743], [2.929, 9.22, 4.592], [1.268, 3.089, 1.916], [3.671, 1.044, 7.352], [10.065, 7.646, 1.915], [5.019, 9.198, 1.849], [9.354, 5.056, 1.675], [1.153, 5.464, 7.746], [10.077, 8.004, 6.578], [1.584, 6.094, 3.038], [3.902, 5.744, 1.24], [4.234, 6.277, 9.087], [6.137, 1.486, 9.032], [5.315, 9.579, 6.921], [6.515, 4.224, 0.253], [6.675, 4.914, 3.441], [4.611, 6.885, 3.519], [3.924, 3.349, 3.514], [1.3, 0.558, 9.613], [8.498, 2.223, 3.438], [2.808, 6.837, 5.971], [5.956, 1.709, 1.424], [0.857, 0.248, 6.152], [3.12, 0.886, 1.514], [7.717, 8.164, 3.972], [9.063, 0.276, 8.816], [10.452, 2.778, 7.836], [10.474, 8.065, 9.866], [9.664, 5.526, 4.768]]}}, "structure_relaxed_by_dft": {"cubic_cell_side_angstrom": 10.776, "positions_angstrom": {"O": [[2.14, 6.743, 1.235], [6.106, 2.735, 7.486], [1.132, 7.443, 7.219], [6.03, 4.423, 5.394], [6.424, 8.03, 7.297], [9.05, 9.376, 10.05], [10.028, 9.979, 6.707], [6.43, 10.653, 2.099], [1.208, 10.017, 4.569], [10.372, 6.084, 2.997], [3.549, 2.789, 5.349], [7.339, 6.634, 9.8], [9.306, 7.392, 8.292], [3.48, 2.825, 8.135], [6.476, 9.1, 10.513], [4.763, 4.872, 2.844], [9.518, 0.507, 1.473], [1.203, 9.225, 9.802], [1.872, 4.115, 3.51], [4.832, 5.005, 10.419], [2.781, 7.173, 4.094], [3.704, 8.072, 9.341], [1.524, 1.284, 2.549], [8.424, 3.987, 4.407], [6.323, 6.829, 4.386], [0.885, 2.147, 6.466], [8.711, 7.161, 5.409], [8.02, 5.02, 7.229], [7.096, 1.61, 4.864], [2.012, 10.766, 7.771], [4.667, 0.286, 5.872], [4.554, 1.596, 2.831], [7.608, 10.318, 7.754], [7.681, 0.934, 10.275], [10.34, 1.525, 9.475], [2.499, 4.131, 0.89], [2.457, 5.222, 9.208], [7.46, 5.35, 1.689], [7.173, 9.786, 4.826], [5.129, 5.726, 7.436], [7.649, 2.595, 1.762], [10.311, 3.468, 1.232], [2.504, 1.647, 10.576], [2.783, 5.004, 6.426], [8.856, 1.928, 6.932], [4.558, 9.412, 3.705], [0.199, 4.889, 5.967], [3.535, 9.915, 0.842], [8.216, 8.357, 2.012], [8.151, 3.805, 10.024], [10.17, 6.353, 0.035], [5.29, 2.463, 10.566], [3.522, 8.581, 6.48], [4.903, 0.002, 8.529], [5.114, 7.309, 1.645], [9.6, 0.784, 4.228], [10.555, 4.48, 8.735], [0.495, 9.063, 1.906]], "Sn": [[6.748, 6.331, 6.295], [8.438, 0.157, 5.884], [4.532, 3.906, 6.78], [9.069, 2.256, 0.266], [7.954, 10.091, 0.873], [2.33, 8.809, 8.116], [7.545, 3.25, 6.166], [0.166, 10.71, 2.965], [7.572, 8.48, 8.862], [3.466, 3.384, 10.064], [1.643, 3.626, 5.418], [5.613, 0.294, 4.144], [8.875, 5.472, 9.117]], "Zn": [[6.866, 7.051, 0.911], [4.624, 9.678, 10.024], [2.108, 8.604, 0.794], [1.243, 5.498, 10.724], [2.901, 9.201, 4.586], [1.27, 3.062, 1.912], [3.654, 1.052, 7.331], [10.049, 7.61, 1.862], [5.006, 9.179, 1.86], [9.328, 5.024, 1.694], [1.15, 5.462, 7.731], [10.077, 7.999, 6.56], [1.575, 6.081, 3.03], [3.888, 5.725, 1.239], [4.235, 6.271, 9.066], [6.143, 1.461, 9.004], [5.314, 9.575, 6.914], [6.504, 4.218, 0.237], [6.663, 4.89, 3.425], [4.596, 6.869, 3.519], [3.899, 3.342, 3.496], [1.307, 0.548, 9.606], [8.49, 2.215, 3.434], [2.834, 6.828, 5.978], [5.948, 1.711, 1.414], [0.836, 0.259, 6.148], [3.121, 0.891, 1.518], [7.718, 8.15, 3.945], [9.082, 0.255, 8.773], [10.446, 2.78, 7.842], [10.469, 8.058, 9.825], [9.653, 5.527, 4.761]]}}, "run_times": ["r²SCAN response to a field in our DFT code, 4 runs (101 to 103 atoms): 29 to 37 s each on one H100."]}